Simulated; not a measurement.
{"formula": "ZnSc2GeO6", "space_group": "R3", "property": "piezoelectric response", "method": {"name": "r²SCAN, from the Berry phases and stresses of strained cells, the Born charges and the vibrations at Γ, at 0 K", "program": "dft", "known_error": "In our tests of r²SCAN on three crystals like wurtzite, d₃₃ was 2 to 20% from the measured one, and a soft crystal's coefficients, or those whose electrons' and atoms' parts largely cancel, can be much further off."}, "notes": ["The coefficients are the independent ones of one domain, in Voigt's notation, with x along a and y in the plane of a and b. e is for a held strain, and d for a free crystal. Both change sign in the inverted crystal.", "The remaining notes are on the crystal's structure and ground state.", "The gap in r²SCAN is typically 20 to 30% too narrow, by our tests."], "values": {"largest_longitudinal_e_C_per_m2": 2.98, "largest_longitudinal_d_pC_per_N": 12.9, "largest_shear_d_pC_per_N": 11.1, "size_of_hydrostatic_d_pC_per_N": 16.9, "largest_longitudinal_g_mV_m_per_N": 49.6, "largest_thickness_coupling_k2_percent": 16.8, "largest_shear_thickness_coupling_k2_percent": 4.3, "largest_clamped_film_e31f_C_per_m2": 0.95, "largest_harvesting_figure_GPa": 4.9, "e_C_per_m2": {"e11": -0.24, "e14": 0.16, "e15": -0.49, "e22": -0.12, "e31": -1.96, "e33": -2.98}, "d_pC_per_N": {"d11": -2.0, "d14": 3.8, "d15": -8.9, "d22": -1.8, "d31": -2.0, "d33": -12.9}, "elastic_constants_GPa": {"C11": 307, "C12": 152, "C13": 80.4, "C33": 206, "C44": 61.8, "C14": 18.0, "C15": -0.1}}, "structure": {"cell": {"a": 5.185, "c": 13.893}, "sites": [["Zn", "3a", 0, 0, 0], ["Sc", "3a", 0, 0, 0.2218], ["Sc", "3a", 0, 0, 0.729], ["Ge", "3a", 0, 0, 0.5212], ["O", "9b", 0.0349, 0.3376, 0.1233], ["O", "9b", 0.0447, 0.6617, 0.2818]], "relaxed_in": "r²SCAN", "starting_structure": "a calculated one from the Alexandria database"}, "ground_state": {"method": "r²SCAN", "program": "dft", "energy_above_hull_meV_per_atom": 63, "magnetic_order": "none"}, "notes_on_the_results": {"notes": ["The longitudinal e is largest in size along c, at −2.98 C/m². Of that, +0.08 comes from the electrons with the atoms held, and −3.06 from the atoms' shifts, to which the vibration at 278 cm⁻¹ (50% Sc and 48% O, by kinetic energy) gives −1.73.", "A plate's most nearly longitudinal thickness vibration has a coupling k² of up to 16.8%, with the plate's normal along c. Along it, the static permittivity with the cell held is 24.2, and the stiffness against stretching is 206 GPa. A shear thickness vibration's k² is up to 4.3%, with the normal along (x, y, z) = (0.90, 0.30, 0.31). Its motion is along (x, y, z) = (0.02, −0.64, 0.76), with an e of 0.60 C/m² in size and a stiffness at zero field of 56.7 GPa. The static permittivity along that normal is 16.0.", "In a film that its substrate holds in the plane, the transverse coefficient e₃₁,f, which is the charge on its faces for a stretch in the plane, is up to 0.95 C/m² in size, with the film's normal along (x, y, z) = (0.45, 0.45, 0.77). With that normal, e₃₁,f is −0.95 C/m² for a stretch along (x, y, z) = (−0.56, 0.81, −0.15), against −0.47 for one across that. Of the −0.95, −0.07 comes from the electrons with the atoms held, and −0.88 from the atoms' shifts, to which the vibration at 105 cm⁻¹ (70% Zn and 15% O, by kinetic energy) gives −0.64. The harvesting figure e₃₁,f²/ε is up to 4.9 GPa, with the normal along (x, y, z) = (0.61, 0.57, 0.54), where e₃₁,f is 0.91 C/m² in size and the film's relative permittivity is 19.4.", "In size, the largest longitudinal d is 12.9 pC/N, along c. The largest voltage coefficient g of a plate with electrodes on its faces, which is d over the free crystal's permittivity, both along its normal, is 49.6 mV m/N, along c. The largest shear coefficient of any cut is 11.1 pC/N in size, with the field along (x, y, z) = (0.00, −0.91, 0.41), and the shear in a plane that contains the field. The hydrostatic coefficient, which is the polarisation that an equal pressure on all sides gives, is 16.9 pC/N in size. For a field along the polar axis, in whichever sense gives the larger result, the least of the three principal strain coefficients is 2.0 pC/N, so the crystal swells in every direction."]}, "run_times": {"this_property": ["r²SCAN DFPT Γ-point phonons, permittivity and Born charges with their ground state (10 atoms, 98 k-points, further k-points of its own for the field's response): 22 s on 16 vCPUs (Intel Xeon).", "r²SCAN single point with Berry-phase polarisation, 5 runs (10 atoms, 5×5×5 k-mesh): 16 to 25 s each on 4 vCPUs (Intel Xeon), summing to 1.8 min.", "Together these used 13 vCPU-minutes."]}}